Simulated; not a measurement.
{"formula": "SrMgAu2Si2", "space_group": "P-3m1", "property": "relaxed structure and formation energy", "method": {"name": "r²SCAN", "program": "our DFT code", "known_error": "On alloys and other crystals with few anions or none in our tests, it missed measured formation enthalpies by 0.05 eV per atom and volumes by 1.5% on average. Its competing phases and elements may have used any of our builds. Put on one zero, their energies agreed within 0.13 meV per atom in nine of ten, but about one magnetic run in fifty ended in another state."}, "notes": ["A learned potential took the relaxation's first steps, and DFT finished it. No distortion of lower symmetry was looked for, except any that an order of spins or orbitals brings, so the crystal may be unstable against one.", "The values with spin–orbit coupling rest on a further run, with no atom moved. All the others leave it out. In our tests on six compounds, our DFT code and VASP differed by 0.01 eV per atom on average in the coupling's effect on the formation energy.", "The hull is built from a list of measured and predicted phases of these elements, in the same method. Most of those were relaxed by a learned potential and then loosely by DFT, which in a few left the potential's cell as it was.", "In our tests the cohesive energies of 22 transition metals missed by 0.4 eV per atom on average, and a compound carries its elements' errors in proportion.", "The states at the Fermi level are averaged over about 0.1 eV.", "The formation energy is relative to fcc Sr (ferromagnetic in r²SCAN, unlike the real metal; the moments lower that metal by about 8 meV per Sr atom), hcp Mg, fcc Au and diamond Si.", "Our list of phases has no other structure of this formula, so none was compared."], "values": {"formation_energy_eV_per_atom": -0.518, "energy_above_hull_meV_per_atom": 64, "cohesive_energy_eV_per_atom": 3.8, "band_gap_eV": 0.0, "states_at_fermi_level_per_eV_per_atom": 0.35, "unenhanced_sommerfeld_coefficient_mJ_per_K2_per_mol_of_atoms": 0.83, "density_g_per_cm3": 7.67, "volume_Å3_per_atom": 20.28, "magnetic_order": "none", "formation_energy_with_spin_orbit_eV_per_atom": -0.545, "band_gap_with_spin_orbit_eV": 0.0, "states_at_fermi_level_with_spin_orbit_per_eV_per_atom": 0.34, "dimensions_of_bonding": 3, "is_polar": false, "nearest_neighbours_Å": {"Au–Si": 2.51, "Mg–Au": 2.86, "Sr–Si": 3.3}, "neighbours": {"Sr": "6 Si at 3.30 Å and 6 Au at 3.43 Å", "Mg": "6 Au at 2.86 Å and 6 Si at 2.96 Å", "Au": "4 Si (3 at 2.51 and 1 at 2.97 Å), 3 Mg at 2.86 Å and 3 Sr at 3.43 Å", "Si": "4 Au (3 at 2.51 and 1 at 2.97 Å), 3 Mg at 2.96 Å and 3 Sr at 3.30 Å"}, "shortest_distances_of_other_pairs_Å": {"Sr–Mg": 3.74, "Au–Au": 3.74}, "lowest_mixture_of_other_formulas": [{"formula": "Sr2AuSi3", "space_group": "Fmmm", "share_of_atoms": 0.4, "formation_energy_eV_per_atom": -0.692, "structure_is_from": "OQMD"}, {"formula": "MgAu", "space_group": "Pm-3m", "share_of_atoms": 0.333, "formation_energy_eV_per_atom": -0.61, "structure_is_from": "the Materials Project"}, {"formula": "SrAu3Si", "space_group": "P4/nmm", "share_of_atoms": 0.167, "formation_energy_eV_per_atom": -0.606, "structure_is_by_analogy": true}, {"formula": "Si", "share_of_atoms": 0.1}], "energy_above_that_mixture_meV_per_atom": 64}, "structure": {"cell": {"a": 4.336, "c": 7.473}, "sites": [["Sr", "1a", 0, 0, 0], ["Mg", "1b", 0, 0, 0.5], ["Au", "2d", "1/3", "2/3", 0.3138], ["Si", "2d", "1/3", "2/3", 0.7115]], "relaxed_in": "r²SCAN", "before_relaxation": {"source": "a calculated one from the Alexandria database", "space_group": "P-3m1", "cell": {"a": 4.379, "c": 7.465}, "sites": [["Sr", "1a", 0, 0, 0], ["Mg", "1b", 0, 0, 0.5], ["Au", "2d", "1/3", "2/3", 0.3141], ["Si", "2d", "1/3", "2/3", 0.7144]]}}, "notes_on_the_results": {"notes": ["No lower state came from starting with parallel or opposed spins. The first, coarse run had moments, which died in the relaxation."]}, "run_times": {"relaxation_and_ground_state": ["The learned potential PET-MAD, first guess at the structure, which DFT may not use (6 atoms): 12 s on 4 vCPUs (AMD EPYC).", "Our DFT code, r²SCAN single point, 10 runs: from 5 s (6 atoms, 320 k-points, light settings) to 29 s (12 atoms, 192 k-points, spin-polarised, light settings) on 4 vCPUs, summing to 2.0 min.", "Our DFT code, r²SCAN single point, 2 runs (12 atoms, 160 k-points, spin-polarised, light settings): 12 to 13 s each on 16 vCPUs (AMD EPYC).", "Our DFT code, r²SCAN relaxation, 2 runs (6 atoms, 375 k-points, spin-polarised, 6 steps): 10 to 11 s each on 16 vCPUs (AMD EPYC).", "Our DFT code, r²SCAN single point with band energies (6 atoms, 450 k-points, bands at 237 k-points): 19 s on 4 vCPUs (AMD EPYC).", "Our DFT code, r²SCAN single point with density of states (6 atoms, 196 k-points, 1,568-point k-mesh for the density of states): 12 s on 4 vCPUs (AMD EPYC).", "Our DFT code, r²SCAN+SOC single point with density of states (6 atoms, 196 k-points, 1,568-point k-mesh for the density of states): 13 s on 16 vCPUs (AMD EPYC).", "Together these used 27 vCPU-minutes."]}}